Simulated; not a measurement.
{"formula": "LaZn2Al4", "space_group": "Cmmm", "property": "orbital make-up of the electronic states", "method": {"name": "r²SCAN, with Löwdin's projections of the states", "program": "our DFT code", "known_error": "In our tests on 61 crystals, our DFT code and VASP agreed within 0.05 eV on a centre and 1 point on a share nine times in ten, but another choice of orbitals often changes a share by 10 to 60% of itself, and typically moves a centre by 0.1 eV, or by 0.3 for an early metal's d and 0.7 for a metal's p."}, "notes": ["Our DFT code projects the states on free atoms' orbitals, made orthogonal by Löwdin's method, and our own script averages over energy, so counts and shares are approximate.", "A shell's centre is the mean energy of the middle 80% of its filled states, over all its element's atoms, and its marks are the means around their 10% and 90% points. Its count includes its share of the bonds, so a formally empty shell has one too.", "In our tests against measurement (in arXiv:1505.05245 and arXiv:2007.11150), r²SCAN put the d states of Zn and Cd 1.6 to 3.2 eV too high.", "Energies are from the Fermi level, and states are counted down to −12 eV, or −17 for La 5d, Zn 3d and Al 3p. A shell may have gaps between its marks, so its centre is a mean and needn't be a level. Weight in a distant band can pull a mark far out, and the centre too.", "Densities of states are of both spins, and are converged to about 5%, except beside narrow peaks and in dips. Those at the Fermi level are averaged over about 0.1 eV, so beside a steep edge they take in its tail.", "The rest of the states lies in shells that aren't named, such as most elements' outer s, or in no orbital, as between the atoms. Most metals' empty p shells aren't projected on, so their neighbours' counts and shares take in part of that weight.", "The d shell of La is wide enough to take in part of the neighbours' states, so its weight in the filled states and at the Fermi level can be too high.", "The f shell of La is empty in the free atom, so its count is mixed in from other states, and its weight in the filled states and at the Fermi level depends much on the projection."], "structure": {"cell": {"a": 4.266, "b": 14.551, "c": 4.231}, "sites": [["La", "2a", 0, 0, 0], ["Zn", "4j", 0, 0.4146, 0.5], ["Al", "4i", 0, 0.3123, 0], ["Al", "4j", 0, 0.1855, 0.5]], "relaxed_in": "r²SCAN", "starting_structure": "a calculated one from the Alexandria database"}, "values": {"filled_shells": {"La 5d": {"electrons_per_atom": 2.6, "centre_eV": -2.42, "lower_mark_eV": -6.2, "upper_mark_eV": -0.5}, "La 4f": {"electrons_per_atom": 0.2, "centre_eV": -1.45, "lower_mark_eV": -4.7, "upper_mark_eV": -0.2}, "Zn 3d": {"electrons_per_atom": 9.9, "centre_eV": -7.87, "lower_mark_eV": -8.2, "upper_mark_eV": -7.6}, "Al 3p": {"electrons_per_atom": 2.3, "centre_eV": -3.93, "lower_mark_eV": -8.3, "upper_mark_eV": -0.9}}, "states_at_the_fermi_level_per_eV_per_atom": 0.35, "mean_states_per_eV_per_atom_in_ranges_from_the_fermi_level": {"−1.5 to 0 eV": 0.35, "−0.3 to 0 eV": 0.31, "0 to 0.3 eV": 0.41, "0 to 1.5 eV": 0.52}, "shares_at_the_fermi_level_percent": {"Al 3p": 38, "La 5d": 24, "La 4f": 5, "Zn 3d": 1, "the rest": 32}, "states_at_the_fermi_level_per_eV_per_atom_of_its_element": {"La 5d": 0.59, "La 4f": 0.12, "Zn 3d": 0.012, "Al 3p": 0.23}}, "ground_state": {"method": "r²SCAN", "program": "our DFT code", "energy_above_hull_meV_per_atom": 60, "magnetic_order": "none"}, "notes_on_the_results": {"notes": ["Within 1.5 eV of the Fermi level the density of states, per eV and atom and averaged over about 0.1 eV, is highest (0.72) at +1.15 eV. Within 1.5 eV of the Fermi level it is lowest (0.30) at −0.25 eV."]}, "run_times": {"this_property": ["Our DFT code, r²SCAN single point with density of states (7 atoms, 9×9×9 k-mesh, 16×16×16 k-mesh for the density of states): 18 s on 16 vCPUs (AMD EPYC)."]}}